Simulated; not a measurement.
{"formula": "Sr2SiO4", "space_group": "P2_1/c", "property": "core-level shift in X-ray photoemission", "of": {"line": "Si 2p", "reference": "silicon, in space group 227"}, "method": {"name": "r²SCAN without spin–orbit coupling, with a core electron taken out of one atom in a supercell of 56 atoms, and the valence electrons relaxed (ΔSCF). Our own script subtracts the reference crystal's result", "program": "VASP 6.6.1, with our DFT code and pydefect 0.10.1 for a charged supercell's images", "known_error": "In our tests on 16 lines of oxides with a gap, 11 shifts were 0.4 to 1.5 eV above the measured ones, by 1.1 on average, and the others, which were Ti's and those of the narrow-gap Bi₂O₂Se, were up to 0.8 below them."}, "notes": ["The hole leaves the supercell charged. The screening part includes a correction of +0.72 eV for its periodic images, with the electrons' permittivity of 3.0 to 3.1 that our DFT code gives in r²SCAN.", "Where Si is bonded to oxygen or fluorine, as here, its line is less sure than usual. In our tests on oxides, a second code's shifts differed from VASP's by 0.3 to 0.5 eV.", "Counted from the valence band's top, as the known error's measurements of such crystals are too, a shift tells as much of that top as of the atom's charge. Counted from the Fermi level, as most spectra are, the line would lie higher by up to that top's real distance from the conduction band. The top is r²SCAN's, whose error differs between kinds of state, so a small shift between two crystals with unlike tops may be the functional's.", "The reference is counted from its valence band's top, so the shift is higher than it would be from its Fermi level, by up to its gap. The reference's hole is corrected for its periodic images, and that is subtracted with it.", "A positive shift is a higher binding energy than the reference's. The initial-state part is from the level's depth in the ground state, and the screening part is positive where the hole is screened less well than in the reference. Satellites, vibrations and surfaces are left out.", "The level's depth is from the crystal's own cell, and the screening part from two runs of the supercell with the same settings, with the hole and without. There the hole's atom is a species of its own, and the others may have softer PAW files.", "The reference was calculated at its measured structure.", "The remaining notes are on the crystal's structure and ground state.", "The gap in r²SCAN is typically 20 to 30% too narrow, by our tests."], "values": {"binding_energy_from_the_valence_band_top_eV": 98.78, "binding_energy_shift_eV": -0.01, "initial_state_part_eV": -2.16, "screening_part_eV": 2.16, "counted_from": "the valence band's top", "reference_counted_from": "the valence band's top"}, "structure": {"cell": {"a": 5.672, "b": 7.089, "c": 11.007, "beta": 117.84}, "sites": [["Sr", "4e", 0.0296, 0.0004, 0.3026], ["Sr", "4e", 0.3135, 0.1579, 0.0767], ["Si", "4e", 0.3394, 0.7212, 0.0812], ["O", "4e", 0.155, 0.6773, 0.6411], ["O", "4e", 0.2428, 0.6817, 0.4291], ["O", "4e", 0.2908, 0.0042, 0.5699], ["O", "4e", 0.3459, 0.2307, 0.8222]], "relaxed_in": "r²SCAN", "starting_structure": "a calculated one from the Materials Project"}, "ground_state": {"method": "r²SCAN", "program": "our DFT code", "energy_above_hull_meV_per_atom": 0, "magnetic_order": "none"}, "run_times": {"this_property": ["Our DFT code, r²SCAN DFPT permittivity and Born charges with their ground state (28 atoms, 24 k-points, further k-points of its own for the field's response): 14 s on 16 vCPUs (AMD EPYC).", "Our DFT code, r²SCAN DFPT permittivity and Born charges with their ground state (2 atoms, 9×9×9 k-mesh, 9×9×9 k-mesh for the density and further k-points of its own for the field's response): 3 s on 4 vCPUs (AMD EPYC).", "pydefect, image-charge correction, 2 runs: 1 to 2 s each on 4 vCPUs (AMD EPYC).", "Its runs, timed or not, include those on its reference."]}}